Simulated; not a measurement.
{"formula": "CaMgCuAl", "space_group": "C2/m", "property": "orbital make-up of the electronic states", "method": {"name": "r²SCAN, with Löwdin's projections of the states", "program": "our DFT code", "known_error": "In our tests on 61 crystals, our DFT code and VASP agreed within 0.05 eV on a centre and 1 point on a share nine times in ten, but another choice of orbitals often changes a share by 10 to 60% of itself, and typically moves a centre by 0.1 eV, or by 0.3 for an early metal's d and 0.7 for a metal's p."}, "notes": ["Our DFT code projects the states on free atoms' orbitals, made orthogonal by Löwdin's method, and our own script averages over energy, so counts and shares are approximate.", "A shell's centre is the mean energy of the middle 80% of its filled states, over all its element's atoms, and its marks are the means around their 10% and 90% points. Its count includes its share of the bonds, so a formally empty shell has one too.", "Energies are from the Fermi level, and states are counted down to −12 eV, or −17 for Al 3p. A shell may have gaps between its marks, so its centre is a mean and needn't be a level. Weight in a distant band can pull a mark far out, and the centre too.", "Densities of states are of both spins, and are converged to about 5%, except beside narrow peaks and in dips. Those at the Fermi level are averaged over about 0.1 eV, so beside a steep edge they take in its tail.", "The rest of the states lies in shells that aren't named, such as most elements' outer s, or in no orbital, as between the atoms. Most metals' empty p shells aren't projected on, so their neighbours' counts and shares take in part of that weight.", "The empty d shell of Ca is projected on for the shares, and not for the counts.", "The d shell of Ca is wide enough to take in part of the neighbours' states, so its weight at the Fermi level can be too high."], "structure": {"cell": {"a": 11.411, "b": 4.15, "c": 7.185, "beta": 86.66}, "sites": [["Ca", "4i", 0.0556, 0, 0.2282], ["Mg", "4i", 0.3435, 0, 0.4337], ["Cu", "4i", 0.3911, 0, 0.0642], ["Al", "4i", 0.2234, 0, 0.8514]], "relaxed_in": "r²SCAN", "starting_structure": "a calculated one from the Open Quantum Materials Database"}, "values": {"filled_shells": {"Cu 3d": {"electrons_per_atom": 9.8, "centre_eV": -3.31, "lower_mark_eV": -3.8, "upper_mark_eV": -2.6}, "Al 3p": {"electrons_per_atom": 3.0, "centre_eV": -2.38, "lower_mark_eV": -5.5, "upper_mark_eV": -0.3}}, "states_at_the_fermi_level_per_eV_per_atom": 0.59, "mean_states_per_eV_per_atom_in_ranges_from_the_fermi_level": {"−1.5 to 0 eV": 0.48, "−0.3 to 0 eV": 0.59, "0 to 0.3 eV": 0.52, "0 to 1.5 eV": 0.41}, "shares_at_the_fermi_level_percent": {"Al 3p": 35, "Ca 3d": 28, "Cu 3d": 5, "the rest": 32}, "states_at_the_fermi_level_per_eV_per_atom_of_its_element": {"Ca 3d": 0.65, "Cu 3d": 0.12, "Al 3p": 0.83}}, "ground_state": {"method": "r²SCAN", "program": "our DFT code", "energy_above_hull_meV_per_atom": 64, "magnetic_order": "none"}, "notes_on_the_results": {"notes": ["Within 1.5 eV of the Fermi level the density of states, per eV and atom and averaged over about 0.1 eV, is highest (0.61) at −0.15 eV. Within 1.5 eV of the Fermi level it is lowest (0.31) at +0.70 eV."]}, "run_times": {"this_property": ["Our DFT code, r²SCAN single point with density of states, 2 runs (8 atoms, 405 k-points, 2,601-point k-mesh for the density of states): 28 to 33 s each on 16 vCPUs (AMD EPYC).", "Of these, the runs added for the analysis of the shells (methods run: r²SCAN) used 7.5 vCPU-minutes.", "Of these, the runs added for the analysis of the Fermi level (methods run: r²SCAN) used 8.8 vCPU-minutes.", "A calculation may also rest on runs that weren't added for it."]}}